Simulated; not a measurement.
{"formula": "SrMoO4", "space_group": "I4_1/a", "property": "dielectric response", "method": {"name": "r²SCAN perturbation theory, at 0 K", "program": "dft", "known_error": "In our tests against measurements, in r²SCAN, electronic permittivities under 5, in transition metals' compounds, were typically 10% off (4 crystals), and static ones under 20 were 4% off (85, mostly measured at room temperature)."}, "notes": ["The indices and the reflectance, at normal incidence, hold well below the gap and above the vibrations, and the polarisability is by Clausius and Mossotti's relation. A single permittivity is a mean over directions, and the single index and the reflectance follow from the mean electronic permittivity. The principal indices are listed lowest first, and the birefringence is their spread.", "Tensors have x along a and y in the plane of a and b, and a Born tensor is that of the atom at its site's listed position, with a row for each direction of the field.", "The listed frequencies are harmonic, at Γ and transverse, with each degenerate set given once. Stability away from Γ wasn't calculated.", "The remaining notes are on the crystal's structure and ground state.", "In a wide-gap oxide of Ti, V, Nb, Ta, Mo or W, the gap in r²SCAN is typically 0 to 15% below the measured edge of absorption, by our tests."], "caution": "The crystal's structure or ground state is in some doubt; see the notes after the results.", "values": {"static_permittivity": 9.23, "electronic_permittivity": 3.46, "ionic_permittivity": 5.77, "refractive_index": 1.86, "principal_refractive_indices": [1.859, 1.859, 1.861], "birefringence": 0.002, "reflectance_below_the_gap": 0.09, "electronic_polarisability_Å3_per_formula_unit": 9.43, "static_permittivity_tensor": [[9.89, 0, 0], [0, 9.89, 0], [0, 0, 7.89]], "electronic_permittivity_tensor": [[3.46, 0, 0], [0, 3.46, 0], [0, 0, 3.46]], "born_charges_e": [{"site": "Sr", "mean": 2.88, "tensor": [[2.95, -0.14, 0], [0.14, 2.95, 0], [0, 0, 2.73]]}, {"site": "Mo", "mean": 4.24, "tensor": [[4.14, 0.23, 0], [-0.23, 4.14, 0], [0, 0, 4.43]]}, {"site": "O", "mean": -1.78, "tensor": [[-1.44, 0.7, -0.55], [0.75, -2.11, 0.8], [-0.46, 0.89, -1.79]]}], "infrared_active_frequencies_cm-1": [130, 153, 165, 265, 319, 402, 794, 811], "permittivity_that_each_adds": [2.25, 0.71, 1.09, 0.39, 0.34, 0.06, 0.31, 0.61], "other_optical_frequencies_cm-1": [96, 115, 141, 164, 189, 237, 238, 326, 330, 371, 383, 400, 801, 849, 902, 902], "highest_polar_longitudinal_frequency_cm-1": 917}, "measured": ["The measured highest Raman-active phonon that isn't an LO mode is 888 cm⁻¹, by Raman scattering, on a single crystal (Frank et al., Crystals, 2019).", "The measured refractive index is 1.871, for light of 1,600 nm polarised along c, by minimum deviation in a prism, on a single crystal (Bond, Journal of Applied Physics, 1965).", "The measured refractive index is 1.868, for light of 1,600 nm polarised in the basal plane, by minimum deviation in a prism, on a single crystal (Bond, Journal of Applied Physics, 1965).", "A measured frequency includes anharmonicity, which a harmonic one leaves out, and a mode that the measurement doesn't see can lie higher.", "An index that is measured with visible or near-infrared light lies above its long-wavelength limit, and the more so the nearer the light is to the gap.", "Measured: highest zone-centre phonon 886 cm⁻¹ (powder, FT-Raman).", "Measured: refractive index 1.91 (at 589 nm).", "Measured: refractive index 1.94 (scheelite, single crystal).", "Measured: static permittivity 9.49 (ceramic, microwave frequency)."], "structure": {"origin_choice": 2, "cell": {"a": 5.411, "c": 11.987}, "sites": [["Sr", "4a", 0, 0.25, 0.125], ["Mo", "4b", 0, 0.25, 0.625], ["O", "16f", 0.138, 0.0137, 0.7065]], "relaxed_in": "r²SCAN", "starting_structure": "a measured one from the Crystallography Open Database"}, "ground_state": {"method": "r²SCAN", "program": "dft", "energy_above_hull_meV_per_atom": 0, "magnetic_order": "none"}, "notes_on_the_results": {"notes": ["Of the 5.77 that the ions add to the mean permittivity, 2.25 comes from the vibration at 130 cm⁻¹ (kinetic energy 75% O and 23% Sr), 1.09 from that at 165 cm⁻¹ (41% Sr, 36% O and 22% Mo) and 0.71 from that at 153 cm⁻¹ (63% Sr and 28% Mo). The polar vibrations' mean frequency, weighted by what each adds and taken over inverse squares, is 164 cm⁻¹.", "The lowest optical vibration's kinetic energy is 63% Mo, 22% O and 14% Sr, and the highest one's 100% O.", "The structure's symmetry forbids piezoelectricity.", "The remaining notes are on the crystal's structure and ground state.", "Learned potentials relaxed some other structures of this formula and put them higher, and DFT didn't calculate them, so one may still be lower."]}, "run_times": {"this_property": ["r²SCAN DFPT Γ-point phonons, permittivity and Born charges with their ground state (12 atoms, 75 k-points): 78 s on 16 vCPUs (AMD EPYC)."]}}